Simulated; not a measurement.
{"material": "P6₃/mmc C(0001) on C2/c Cu₆Sn₅(110)", "family": "joints between two conductors", "design": {"substrate": "Cu6Sn5", "film": "C P6_3/mmc", "fit": 1}, "method": "One abrupt interface between two stoichiometric slabs in vacuum, at 0 K, with the film strained to the substrate. Indices are on the axes of each space group's standard setting. Each crystal was relaxed beforehand in r²SCAN+rVV10 in VASP. The learned potential PET-MAD ranked its faces and endings, and with D3 chose the arrangement, and but for magnetic metals and some other magnets set the film's thinning and inner displacements and each slab's far face, which DFT holds as they are. r²SCAN+rVV10 in our DFT code (PAW, 480 eV, dipole correction) relaxed up to 6 Å on each side of the interface, and the same atoms of each slab alone, for up to three pairs of endings. The values are those of the pair with the highest work of separation less the cost of its two cuts, which is the potential's less what the bare slabs gain in DFT.", "check_against_measurements": {"summary": "The works were compared with published values for 30 pairs. The 6 pairs of solid elements, whose values rest on estimated surface energies, were 0.27 J/m² off (root mean square), but the 24 of a metal on a carbide, nitride or boride, mostly measured as liquid drops and then raised by 28% (the median by which the solid metals' calculated surface energies exceed their liquids' measured surface tensions), were 1.3 J/m² too high on average, and their differences hardly beat predicting none (1.15 against 1.26 J/m²). The work functions of 41 faces, nearly all of elements, were 0.31 eV off, and 0.11 eV too low on average. Works between other compounds, and the distance, are unchecked. About a fifth of the library was added after this comparison: most of its magnets, ordered alloys and semimetals, every crystal of over 24 atoms, and those with Pr, Nd or a noble gas.", "properties": {"work of separation": {"bar": "missed, with an error in a change of 1.18 J/m², against a bar of 0.45 and 1.44 for predicting no change", "least_change_taken_as_resolved": "1.45 J/m²"}, "contact potential": {"bar": "missed, with an error in a change of 0.41 eV, against a bar of 0.30 and 0.82 for predicting no change", "least_change_taken_as_resolved": "0.45 eV"}}}, "warnings": ["Nothing tests how far the two crystals would react in time, or whether this interface could be grown. Other faces, endings or oxygen contents can give very different values."], "caution": "Some of these results are doubtful; see the notes after them.", "substrate": {"formula": "Cu6Sn5", "space_group": "C2/c", "lattice_lengths_A": [10.944, 7.237, 9.824], "face": "(110)", "cells_in_the_ending": 1, "outer_planes_before_relaxing": "Cu₂, Sn at 0.3 Å, Cu₂Sn₂ at 1.3 Å, Cu at 1.6 Å", "on_the_relaxed_bare_face": "each element's outermost atom lies at a depth of 0.0 Å for Sn and 0.2 Å for Cu", "bare_work_function_eV": 4.34}, "film": {"formula": "C", "space_group": "P6_3/mmc", "lattice_lengths_A": [2.456, 2.456, 6.64], "face": "(0001)", "cells_in_the_ending": 1, "outer_planes_before_relaxing": "C₂, C₂ at 3.3 Å", "note": "The lattice lengths are the unstrained crystal's, and the bare levels the strained film's.", "bare_work_function_eV": 4.34}, "fit": "12 cells of C(0001) on 1 of Cu₆Sn₅(110), with [5-1-40] along [1-10], in 63.9 Å² and 140 atoms; the film is strained by +4.4% and −2.3% in the plane and +0.3% along its normal", "values": {"work_of_separation_J_per_m2": 0.39, "shortest_distance_across_A": 2.35, "contact_potential_eV": -0.01}, "standard_errors": {"contact_potential_eV": 0.12}, "definitions": {"work_of_separation_J_per_m2": "The energy to part the interface into two relaxed slabs, with the film still strained.", "shortest_distance_across_A": "The shortest distance between an atom of the substrate and one of the film.", "contact_potential_eV": "The film's work function less the substrate's, on the bare faces that join.", "standard_errors": "Rough allowances for tied endings, a field in a slab, charge in r²SCAN's bands or a semimetal's gap on the k-mesh. They aren't statistical, and leave out the method's own error."}, "search": ["the learned potential PET-MAD, with D3's dispersion, relaxed 48 placings of 3 pairs of endings, and has a work of separation of 0.35 J/m² for this one", "Cu₆Sn₅ ends, before relaxing and in one cell of its face, in Cu₂, Sn at 0.3 Å, Cu₂Sn₂ at 1.3 Å, Cu at 1.6 Å", "C ends, before relaxing and in one cell of its face, in C₂, C₂ at 3.3 Å"], "other_endings": ["in the same DFT with Cu₆Sn₅ ending in CuSn, Cu₂Sn₂ at 1.0 Å, Cu at 1.3 Å, Sn at 1.9 Å (the cut goes through a plane of Cu₂Sn, and leaves it partly filled, with CuSn), which ranks 0.06 J/m² behind: contact potential −0.11 eV and work of separation 0.33 J/m², with a bare work function of 4.45 eV for Cu₆Sn₅ and C–Cu nearest across (its joined cell's furthest atom, of C, moved 1.15 Å)", "in the same DFT with Cu₆Sn₅ ending in Sn, CuSn at 0.7 Å, CuSn at 1.1 Å, Cu₂Sn₂ at 2.1 Å, which ranks 0.11 J/m² behind: contact potential −0.08 eV and work of separation 0.28 J/m², with a bare work function of 4.42 eV for Cu₆Sn₅ and C–Sn nearest across (its joined cell's furthest atom, of Cu, moved 0.41 Å)"], "bonding": "shortest distance across 2.35 Å (C–Cu, the film's atom first); contacts within 1.17 times their covalent radii and 0.7 Å of both atoms' shortest: C–Cu 1.6 per nm² at 2.35 Å", "structure": {"cell_A": [[6.56, 0.0, 0.0], [1.225, 9.747, 0.0], [0.0, 0.0, 38.4]], "symbols": "Sn Sn Cu Cu Sn Sn Sn Cu Cu Cu Sn Cu Cu Sn Cu Cu Cu Sn Sn Sn Cu Cu Sn Sn Cu Cu Sn Sn Sn Cu Cu Cu Sn Cu Cu Sn Cu Cu Cu Sn Sn Sn Cu Cu C C C C C C C C C C C C C C C C C C C C C C C C C C C C C C C C C C C C C C C C C C C C C C C C C C C C C C C C C C C C C C C C C C C C C C C C C C C C C C C C C C C C C C C C C C C C C C C C", "substrate_atoms": 44, "positions_from_the_learned_potential_A": [[1.66, 4.54, 7.04], [4.82, 3.84, 7.44], [1.3, 7.02, 7.95], [0.53, 2.31, 8.0], [2.75, 0.71, 7.93], [7.62, 9.49, 8.66], [5.47, 6.55, 8.75], [3.31, 8.09, 9.05], [2.68, 3.14, 9.12], [4.9, 1.82, 9.19], [2.25, 5.66, 9.88], [5.26, 9.21, 10.11], [4.62, 4.33, 10.21], [0.39, 3.03, 10.56], [4.3, 6.9, 11.15], [6.51, 5.58, 11.28], [5.88, 0.63, 11.33], [3.5, 1.97, 11.38], [2.85, 9.1, 11.5], [6.37, 8.04, 12.38], [2.03, 6.54, 12.41], [1.22, 1.69, 12.71], [4.27, 4.88, 12.85], [0.91, 4.37, 13.49], [3.99, 7.51, 13.64], [3.15, 2.75, 14.0], [5.38, 1.28, 13.92], [2.36, 0.17, 14.74], [1.66, 7.28, 14.92], [5.87, 8.62, 14.92], [5.23, 3.7, 15.08], [0.93, 2.39, 15.18], [4.82, 6.19, 15.89], [6.51, 0.14, 16.05], [7.15, 4.91, 16.2], [2.94, 3.6, 16.64], [6.81, 7.33, 17.13], [2.52, 6.11, 17.19], [1.9, 1.18, 17.24], [6.17, 2.66, 17.48], [5.47, 9.58, 17.44], [2.36, 8.56, 18.02], [4.57, 7.23, 18.27], [3.81, 2.12, 18.55], [4.77, 7.35, 31.36], [5.64, 8.44, 31.36], [4.7, 7.24, 27.8], [4.13, 8.58, 27.8], [4.78, 7.4, 24.31], [5.65, 8.49, 24.31], [4.7, 7.33, 20.85], [4.13, 8.67, 20.92], [7.06, 8.16, 31.36], [1.37, 9.25, 31.36], [6.99, 8.05, 27.8], [6.42, 9.39, 27.8], [7.07, 8.21, 24.31], [1.38, 9.3, 24.31], [6.98, 8.14, 20.92], [6.42, 9.48, 20.92], [2.79, 8.98, 31.36], [2.44, 0.32, 31.36], [2.72, 8.86, 27.8], [0.93, 0.46, 27.8], [2.8, 9.02, 24.31], [2.44, 0.37, 24.31], [2.71, 8.95, 20.95], [0.92, 0.55, 20.93], [3.85, 0.04, 31.36], [4.73, 1.13, 31.36], [5.0, 9.67, 27.8], [3.22, 1.27, 27.8], [3.86, 0.09, 24.31], [4.73, 1.18, 24.31], [3.78, 0.01, 20.91], [3.21, 1.36, 20.86], [6.14, 0.85, 31.36], [0.45, 1.94, 31.36], [6.07, 0.74, 27.8], [5.5, 2.08, 27.8], [6.15, 0.9, 24.31], [0.46, 1.99, 24.31], [6.07, 0.83, 20.91], [5.51, 2.17, 20.87], [1.87, 1.66, 31.36], [2.74, 2.76, 31.36], [1.8, 1.55, 27.8], [1.23, 2.89, 27.8], [1.88, 1.71, 24.31], [2.75, 2.8, 24.31], [1.79, 1.64, 20.89], [1.23, 2.99, 20.86], [4.16, 2.48, 31.36], [5.03, 3.57, 31.36], [4.09, 2.36, 27.8], [3.52, 3.71, 27.8], [4.17, 2.52, 24.3], [5.04, 3.62, 24.3], [4.08, 2.46, 20.81], [3.52, 3.8, 20.82], [6.45, 3.29, 31.36], [0.76, 4.38, 31.36], [6.37, 3.17, 27.8], [5.81, 4.52, 27.8], [6.46, 3.34, 24.3], [0.77, 4.43, 24.3], [6.37, 3.27, 20.86], [5.81, 4.61, 20.83], [2.18, 4.1, 31.36], [3.05, 5.19, 31.36], [2.1, 3.99, 27.8], [1.54, 5.33, 27.8], [2.18, 4.15, 24.3], [3.05, 5.24, 24.3], [2.1, 4.08, 20.84], [1.53, 5.42, 20.86], [4.47, 4.91, 31.36], [5.34, 6.01, 31.36], [4.39, 4.8, 27.8], [3.83, 6.14, 27.8], [4.47, 4.96, 24.3], [5.34, 6.05, 24.3], [4.39, 4.89, 20.82], [3.82, 6.23, 20.85], [6.76, 5.73, 31.36], [1.07, 6.82, 31.36], [6.68, 5.61, 27.8], [6.12, 6.96, 27.8], [6.76, 5.77, 24.31], [1.07, 6.86, 24.31], [6.68, 5.7, 20.85], [6.11, 7.05, 20.86], [2.48, 6.54, 31.36], [3.36, 7.63, 31.36], [2.41, 6.42, 27.8], [1.84, 7.77, 27.8], [2.49, 6.58, 24.31], [3.36, 7.68, 24.31], [2.4, 6.51, 20.88], [1.84, 7.85, 20.94]], "relaxed_positions_A": [[1.66, 4.54, 7.04], [4.82, 3.84, 7.44], [1.3, 7.02, 7.95], [0.53, 2.31, 8.0], [2.75, 0.71, 7.93], [7.62, 9.49, 8.66], [5.47, 6.55, 8.75], [3.31, 8.09, 9.05], [2.68, 3.14, 9.12], [4.9, 1.82, 9.19], [2.25, 5.66, 9.88], [5.26, 9.21, 10.11], [4.62, 4.33, 10.21], [0.39, 3.03, 10.56], [4.3, 6.9, 11.15], [6.51, 5.58, 11.28], [5.88, 0.63, 11.33], [3.5, 1.97, 11.38], [2.85, 9.1, 11.5], [6.37, 8.04, 12.38], [2.03, 6.54, 12.41], [1.22, 1.69, 12.71], [4.27, 4.88, 12.85], [0.92, 4.39, 13.51], [3.98, 7.54, 13.64], [3.13, 2.78, 14.01], [5.36, 1.28, 13.92], [2.38, 0.19, 14.78], [1.66, 7.31, 14.94], [5.88, 8.61, 14.92], [5.23, 3.72, 15.06], [0.91, 2.39, 15.17], [4.77, 6.2, 15.87], [6.51, 0.16, 16.03], [7.16, 4.96, 16.15], [2.93, 3.62, 16.65], [6.78, 7.3, 17.16], [2.48, 6.13, 17.21], [1.89, 1.2, 17.25], [6.17, 2.72, 17.46], [5.47, 9.58, 17.45], [2.32, 8.59, 18.01], [4.53, 7.25, 18.23], [3.85, 2.12, 18.55], [4.76, 7.45, 31.18], [5.63, 8.55, 31.18], [4.69, 7.34, 27.63], [4.12, 8.68, 27.63], [4.82, 7.41, 24.28], [5.68, 8.51, 24.28], [4.69, 7.29, 20.93], [4.12, 8.64, 20.99], [7.05, 8.27, 31.18], [1.36, 9.36, 31.18], [6.98, 8.15, 27.63], [6.41, 9.5, 27.63], [7.1, 8.23, 24.28], [1.41, 9.32, 24.29], [6.98, 8.1, 21.0], [6.41, 9.44, 20.99], [2.78, 9.08, 31.18], [2.43, 0.42, 31.18], [2.71, 8.96, 27.63], [0.92, 0.56, 27.63], [2.83, 9.04, 24.28], [2.47, 0.38, 24.28], [2.71, 8.91, 21.02], [0.91, 0.51, 21.01], [3.85, 0.14, 31.18], [4.72, 1.24, 31.18], [4.99, 9.78, 27.63], [3.21, 1.37, 27.63], [3.89, 0.1, 24.28], [4.77, 1.19, 24.28], [3.77, -0.03, 20.98], [3.2, 1.32, 20.92], [6.13, 0.96, 31.18], [0.44, 2.05, 31.18], [6.06, 0.84, 27.63], [5.49, 2.19, 27.63], [6.19, 0.92, 24.28], [0.5, 2.01, 24.28], [6.06, 0.79, 20.99], [5.5, 2.13, 20.94], [1.86, 1.77, 31.18], [2.73, 2.86, 31.18], [1.79, 1.65, 27.63], [1.22, 3.0, 27.63], [1.91, 1.73, 24.28], [2.79, 2.82, 24.27], [1.78, 1.6, 20.96], [1.22, 2.95, 20.93], [4.15, 2.58, 31.18], [5.02, 3.67, 31.18], [4.08, 2.46, 27.63], [3.51, 3.81, 27.63], [4.2, 2.54, 24.27], [5.07, 3.64, 24.27], [4.08, 2.42, 20.87], [3.51, 3.77, 20.88], [6.44, 3.39, 31.18], [0.75, 4.48, 31.18], [6.36, 3.28, 27.63], [5.8, 4.62, 27.63], [6.49, 3.35, 24.27], [0.8, 4.44, 24.27], [6.37, 3.23, 20.94], [5.8, 4.57, 20.91], [2.17, 4.2, 31.18], [3.04, 5.3, 31.18], [2.09, 4.09, 27.63], [1.53, 5.43, 27.63], [2.22, 4.16, 24.27], [3.09, 5.26, 24.27], [2.09, 4.04, 20.91], [1.53, 5.38, 20.93], [4.46, 5.02, 31.18], [5.33, 6.11, 31.18], [4.38, 4.9, 27.63], [3.82, 6.25, 27.63], [4.51, 4.98, 24.27], [5.38, 6.07, 24.27], [4.38, 4.85, 20.9], [3.82, 6.19, 20.92], [6.75, 5.83, 31.18], [1.06, 6.92, 31.18], [6.67, 5.71, 27.63], [6.11, 7.06, 27.63], [6.8, 5.79, 24.27], [1.11, 6.88, 24.28], [6.67, 5.66, 20.92], [6.11, 7.01, 20.94], [2.48, 6.64, 31.18], [3.35, 7.73, 31.18], [2.4, 6.53, 27.63], [1.84, 7.87, 27.63], [2.52, 6.6, 24.28], [3.4, 7.69, 24.28], [2.4, 6.47, 20.95], [1.83, 7.82, 21.0]], "largest_force_eV_per_A": 0.107}, "notes_on_the_results": {"warnings": ["C has few states at its Fermi level, which its faces, strain or doping can therefore move, and it's calculated without spin–orbit coupling. On this k-mesh its slab shows a gap of 0.24 eV, within which that level is unsure, and the standard errors allow half of it."]}, "run_times": ["structure search with the learned potential PET-MAD and D3 (140 atoms): 486 s on 16 vCPUs (Intel Xeon).", "r²SCAN+rVV10 relaxation of a slab in our DFT code, 7 runs (44 to 140 atoms): 47 to 694 s each on 16 vCPUs (AMD EPYC, Intel Xeon).", "r²SCAN+rVV10 single point of a slab in our DFT code, 3 runs (140 atoms): 245 to 358 s each on 60 vCPUs (AMD EPYC, Intel Xeon).", "r²SCAN+rVV10 single point of a slab in our DFT code, 4 runs (44 to 96 atoms): 124 to 179 s each on 16 vCPUs (AMD EPYC)."]}